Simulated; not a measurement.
{"formula": "BiBO3", "space_group": "P2/c", "property": "spin–orbit splittings at the band edges", "method": {"name": "r²SCAN with spin–orbit coupling", "program": "dft", "known_error": "In our tests on 11 semiconductors with no atom heavier than tellurium, r²SCAN's split-off energies were typically 5% under the measured ones (in Carrier and Wei, arXiv:cond-mat/0403409), while its gaps are usually too narrow, and its spin splittings have had only one test against measurement (Sakano et al., arXiv:1205.3005)."}, "notes": ["The bands, and so the gap, were made self-consistent with spin–orbit coupling, with no atom moved.", "The crystal has an inversion, which with time reversal keeps every level twofold, so no band's spins are split.", "Coordinates of k are in the reciprocal axes of the conventional cell.", "The remaining notes are on the crystal's structure and ground state.", "With spin–orbit coupling a gap in r²SCAN is usually too narrow, so it needn't be nearer the real one than the gap without."], "caution": "The crystal's structure or ground state is in some doubt; see the notes after the results.", "structure": {"cell": {"a": 4.425, "b": 4.861, "c": 6.262, "beta": 105.62}, "sites": [["Bi", "2e", 0, 0.2221, 0.25], ["B", "2f", 0.5, 0.7148, 0.25], ["O", "2f", 0.5, 0.4352, 0.25], ["O", "4g", 0.2374, 0.1416, 0.6313]], "relaxed_in": "r²SCAN", "starting_structure": "a calculated one from the Alexandria database"}, "values": {"r²SCAN_gap_without_the_coupling_eV": 3.06, "r²SCAN_gap_with_the_coupling_eV": 2.52, "valence_top_at": "zone-boundary point k = (0.5, 0, 0)", "conduction_bottom_at": "near k = (0.2, 0.5, 0.32)", "valence_spin_splitting_meV": 0, "valence_spin_splitting_coefficient_α_eV_Å": 0, "conduction_spin_splitting_meV": 0, "conduction_spin_splitting_coefficient_α_eV_Å": 0}, "ground_state": {"method": "r²SCAN", "program": "dft", "energy_above_hull_meV_per_atom": 24, "magnetic_order": "none"}, "notes_on_the_results": {"notes": ["Without the coupling, neither edge is a threefold level that lies clear of the other bands, so no split-off energy is given.", "The remaining notes are on the crystal's structure and ground state.", "Another structure of this formula, a measured one (COD 7209481) in space group P2_1/c, lies 24 meV per atom below the crystal.", "Without spin–orbit coupling, a wide gap in r²SCAN of an oxide of Bi is typically within about 10% of the measured edge of absorption."]}, "run_times": {"this_property": ["r²SCAN+SOC single point with band energies (10 atoms, 72 k-points, with a search for the band edges over many further k-points): 11 s on 16 vCPUs (AMD EPYC)."]}}